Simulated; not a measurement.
{"step": "Al(CH3)3* → Al(CH3)2* + CH3*", "face": "Co(0001)", "about": "Part of a network of reactions for the thermal atomic layer deposition of Co on itself. The slab was cut from the crystal at rev-vdW-DF2's lattice (a = 2.478, c = 4.003 Å), and is 6.0 Å thick, with its lowest 50% of atoms held. It's a magnet in rev-vdW-DF2, with up to 1.7 μB on an atom, and the learned potentials that proposed its structures take no spin. In rev-vdW-DF2's tests of this slab with Cl, CO and an adatom, a finer k-mesh than the energies' moved an energy of adsorption by up to 0.02 eV (1.2%), a wider cell (where the site was the same) by 0.01 eV (0.7%), and more held layers by 0.02 eV (0.9%), where the percentages are of those energies' mean size. r²SCAN+rVV10 makes the clean slab a stronger magnet than rev-vdW-DF2 does (1.80 μB an atom against 1.67), and can stand apart on it: counted from CH₄ and H₂, it puts a C atom 0.67 eV higher, against at most 0.13 on the pure metals without spin.", "method": "Plane-wave PAW DFT in our DFT code. rev-vdW-DF2 made the structures and vibrations, from starts that learned potentials proposed, and r²SCAN+rVV10, optB88-vdW and RPBE are single points on those structures. optB88-vdW is close kin to rev-vdW-DF2, so their agreement shows little, and RPBE has no dispersion, so it binds large fragments too weakly. A star marks what is adsorbed. Each fragment is alone in its cell on a clean face, where a film that grows is crowded and rough. Energies are electronic, with no zero-point energy unless they say so. The slab is Co64, with its lowest 32 atoms held, in a cell of 0.85 nm² by 22.5 Å, with a dipole correction. Its k-mesh is 2×2 shifted for structures and 3×3 shifted for energies, which are extrapolated from a Gaussian smearing of 0.2 eV. Each energy had a search for lower electronic states. rev-vdW-DF2's also tested for a magnet, and the other methods have spin only where it found one. Wavenumbers are with the slab held still, so by the reduced mass the stretch of a bond to one of its atoms is too low, by up to about half where that atom is much the lighter. Reactants and products are each at their lowest found, and apart, from runs that aren't among those timed here. For a metal complex that any cycle doses, a whole silane, H2, O2, O3 and N2O, that is only among the forms in which it lands from the gas. Free molecules and solids were relaxed in rev-vdW-DF2 too, in cells and meshes of their own, and each method has one cutoff for them and the slab. Atoms count as bonded within 1.22 times the sum of their covalent radii plus 0.1 Å, and hollows of different stacking aren't told apart.", "search": "The learned potential PET-MAD began 18 scans and 40 guesses with the bonds half made, and refined the lowest, which it also tried at 24 other places. Another learned potential climbed from 32 copies of the lowest tops. DFT tried 4 of the lowest paths, and a lower one may exist. Moves between sites and conformers are taken to be faster than the step. One calculator jumped between all these structures, which is the likely cause of any warning on its trajectory's energy.", "known_errors": ["Against 15 barriers of small molecules on Ru, Rh, Ir and NiAl, derived from measurements (three are those of functionals that match molecular beams, one of them RPBE), the mean absolute error was 0.41 eV (46% of the mean size) in rev-vdW-DF2, 0.50 (55%) in r²SCAN+rVV10, 0.35 (39%) in optB88-vdW and 0.16 (18%) in RPBE. On average rev-vdW-DF2 put the 7 from the gas 0.56 eV (77%) too low, the 5 splittings on the surface 0.29 eV (31%) too low and the 3 recombinations 0.28 eV (22%) too high. In rev-vdW-DF2, 29 differences between them of over 0.2 eV (0.87 on average) were 58% off, and 86% had the right sign. So rev-vdW-DF2 missed our pass mark (0.2 eV and 25%, with differences under 50% off and 85% right in sign). RPBE met it. Trends between faces are barely tested. No measured case had a halogen, a precursor or a large ligand, or was on Mo or a silicide.", "In all 26 whole reactions that were checked against tabulated enthalpies (of metal halides, carbonyls and RuO₄), all four methods put the way from the gaseous precursor to the film too far uphill, by a mean 1.6 to 1.9 eV a molecule (47% to 57% of the mean size). Their spread doesn't show this error, and how it's shared among the steps is unknown.", "A random 162 steps were searched again on PET-MAD alone, about three times as hard and from another seed. In rev-vdW-DF2 its top was over 0.1 eV lower (about 14% of a typical barrier) in 24, and that much higher in 11. Only 10 of the lower ones were converged saddles that lead to the products, and those were at most 0.5 eV lower.", "As a test of the program alone, VASP made r²SCAN+rVV10 single points on the same structures for 1099 steps of smaller fragments without spin. Its barriers differed from our DFT code's by a mean 0.004 eV (0.6% of their mean size), and by at most 0.03."], "top_above_the_free_molecule_eV": {"rev-vdW-DF2": -1.34, "r²SCAN+rVV10": -1.51, "optB88-vdW": -1.22, "RPBE": 0.09, "range": "1.60 eV, 154% of their mean size (0.29 eV without RPBE)", "signs": "differ, but only by RPBE's"}, "rates": {"about": "By transition-state theory, at kT/h over the highest in free energy of the top and the two sides, with no tunnelling, diffusion or count of equivalent paths. Where two fragments meet, a constant is per site, and is to be multiplied by both coverages. The adsorbate's atoms vibrate harmonically on a rigid slab, with imaginary modes and those under 50 cm⁻¹ raised to that, which understates the entropy of what is loosely bound.", "°C": [200, 300, 400], "backward": {"rev-vdW-DF2_zero_point_change_to_the_top_eV": 0.01, "rev-vdW-DF2_prefactor_over_the_top_at_300_°C_per_s": "3.1e+12", "log10_rate_constant_per_s": {"rev-vdW-DF2": [8.3, 9.1, 9.6], "r²SCAN+rVV10": [7.6, 8.4, 9.0], "optB88-vdW": [8.4, 9.1, 9.6], "RPBE": [7.3, 8.2, 8.8], "range": [1.1, 0.9, 0.8], "range_without_RPBE": [0.8, 0.7, 0.6]}}}, "in_rev-vdW-DF2": {"apart": {"Al(CH3)2*": "Al to 3 Co; C to 1 Co", "CH3*": "C to 3 Co"}, "along_the_path": {"before": {"eV_against_the_top_on_the_structures_mesh": -0.05, "parting_Al1–C6_Å": 2.76, "bonded": "Al to 3 Co; C to 2 Co; H to 1 Co"}, "top": {"eV_against_the_top_on_the_structures_mesh": 0.0, "parting_Al1–C6_Å": 2.74, "bonded": "Al to 3 Co; C to 1 Co; C to 2 Co; H to 1 Co"}, "after": {"eV_against_the_top_on_the_structures_mesh": -0.12, "parting_Al1–C6_Å": 2.91, "bonded": "Al to 3 Co; C to 2 Co (×2); H to 1 Co (×2)"}}, "at_the_top": {"bonds_to_the_slab_Å": {"Al1–Co(s)": [2.39, 2.39, 2.46], "C2–Co(s)": [2.18], "C6–Co(s)": [2.09, 2.19], "H7–Co(s)": [1.81]}, "own_bonds_Å": {"Al1–C2": 2.19, "C6–H7": 1.15, "Al1–C10": 1.96}, "bader_charge_e": 0.34, "bader_charges_e": {"Al1": 1.97, "C2": -0.57, "C6": -0.39, "C10": -0.71}, "work_function_eV": {"clean": 5.21, "with_it": 4.39}, "d_band_centre_of_the_bonded_atoms_when_clean_eV": -1.39, "moment_of_the_cell_μB": {"clean": 106.89, "with_it": 105.37}, "largest_move_of_a_slab_atom_Å": 0.15, "wavenumbers_cm-1": "73i 63 78 82 92 118 142 154 181 209 278 298 365 376 531 612 627 644 648 671 726 1174 1203 1274 1286 1349 1375 1394 1405 1427 2403 2802 2851 2885 2934 2945 2963 3006 3017", "structure_Å": "Al1 0.00 0.00 1.96; C2 0.39 -2.14 2.23; H3 1.06 -1.69 3.00; H4 -0.55 -2.43 2.74; H5 0.92 -3.09 2.03; C6 2.64 0.72 1.84; H7 3.79 0.79 1.84; H8 2.51 -0.16 2.50; H9 2.38 1.62 2.43; C10 -0.32 0.67 3.77; H11 -0.46 1.76 3.75; H12 -1.24 0.23 4.18; H13 0.50 0.44 4.46; Co(s) 0.18 -1.54 0.14; Co(s) -1.08 0.69 -0.06; Co(s) 1.48 0.69 0.11; Co(s) 3.90 0.66 0.05"}}, "notes": ["Al(CH3)3* has no energy, as it relaxed to Al(CH3)* + 2 CH3*.", "Past the top further bonds part, to give Al(CH3)* + 2 CH3*, so the path doesn't end at the equation's products, and any backward rate follows only from detailed balance."], "doubts": ["Some of these results are doubtful; see the notes after them."], "notes_on_the_results": {"doubts": ["On PET-MAD the molecule broke as it landed in 98 of 112 tries, so it probably also has a faster way to split than this one."]}, "run_times": ["a search for a fragment's poses with the learned potential PET-MAD (77 atoms): 1,053 s on 16 vCPUs (Intel Xeon).", "a search for a step's saddles with the learned potential PET-MAD (77 atoms): 895 s on 16 vCPUs (Intel Xeon).", "rev-vdW-DF2 search for a saddle and its ends in our DFT code, with the learned potential PET-MAD choosing the steps, 4 runs (77 atoms): 558 to 4,442 s each on 16 vCPUs (AMD EPYC, Intel Xeon).", "rev-vdW-DF2 relaxation of a slab in our DFT code (64 atoms): 82 s on 16 vCPUs (Intel Xeon).", "rev-vdW-DF2 single point on a slab in our DFT code, with a search for lower electronic states, 3 runs (64 to 77 atoms): 138 to 294 s each on 16 vCPUs (AMD EPYC, Intel Xeon).", "r²SCAN+rVV10 single point on a slab in our DFT code, with a search for lower electronic states, 2 runs (64 to 77 atoms): 241 to 263 s each on 16 vCPUs (AMD EPYC).", "optB88-vdW single point on a slab in our DFT code, with a search for lower electronic states, 2 runs (64 to 77 atoms): 167 to 277 s each on 16 vCPUs (AMD EPYC, Intel Xeon).", "RPBE single point on a slab in our DFT code, with a search for lower electronic states, 2 runs (64 to 77 atoms): 124 to 158 s each on 16 vCPUs (AMD EPYC).", "searches for saddles and their ends with a learned potential, and not DFT (77 atoms): 31 s on one shared H100.", "rev-vdW-DF2 relaxation of a held top in our DFT code, with the learned potential PET-MAD choosing the steps, 2 runs (77 atoms): 108 to 141 s each on 16 vCPUs (AMD EPYC, Intel Xeon).", "rev-vdW-DF2 force constants of an adsorbate by finite differences in our DFT code, 3 runs (77 atoms): 517 to 835 s each on 16 vCPUs (AMD EPYC, Intel Xeon)."]}